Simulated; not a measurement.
{"property": "core-level binding energies and their shifts (XPS)", "surface": "hydroxylated wurtzite ZnO(10-10), with 3.0 terminal OH, 3.0 bridging OH and 3.0 H₂O per nm²", "species": "What this step leaves on the surface.", "step": "First ligand exchange, on hydroxylated wurtzite ZnO(10-10), with 3.0 terminal OH, 3.0 bridging OH and 3.0 H₂O per nm²: Si₂Cl₆ binds at O–H and loses Cl as HCl", "equation": "O–H* + Si₂Cl₆ → O–Si(SiCl₃)Cl₂* + HCl", "notation": "A star marks what is bound to the surface. SiCl₃ is trichlorosilyl.", "molecules": ["Si₂Cl₆, hexachlorodisilane (HCDS)", "HCl, hydrogen chloride"], "structure_from": "r²SCAN+rVV10 in our DFT code relaxed it, after a search with a learned potential. In that functional the step's energy is -0.91 eV, where a negative one is downhill. That doesn't show that the step occurs, and the product may have lower forms.", "series": ["Core levels after a step on several surfaces: Si₂Cl₆ binds at X–H and loses Cl as HCl, changing the surface", "Core levels after a step on hydroxylated wurtzite ZnO(10-10), with 3.0 terminal OH, 3.0 bridging OH and 3.0 H₂O per nm²: a precursor of Si binds at O–H and loses Cl as HCl, changing the rest of the precursor"], "slab": "The slab was cut from the bulk crystal, with 4 bilayers, of which the lowest 2 are held. Water was partly split on it, at places that were sought with the learned potential PET-MAD and ranked in r²SCAN+rVV10. Its back has the same ending, which is held too. Here its cell has 80 O, 64 Zn, 31 H, 2 Si and 5 Cl in all, on 1.34 nm², which makes 0.75 of the added species per nm².", "definition": "A binding energy is the energy that takes one electron out of that atom's core shell, with the other electrons relaxed and the nuclei held, as in the main line of an X-ray photoelectron spectrum (XPS). It counts from the clean face's vacuum level, with the substrate's own lines held where they are on the clean face, as spectra are aligned in practice. A measured spectrum counts from the sample's Fermi level, and so lies several eV lower, so it's the distances between the lines here, the substrate's included, that compare with one. A shift is this line less the other, so that a positive one is a higher binding energy. Its initial-state part is the change in the depth of the shell's Kohn–Sham level without a hole, and its final-state part is the rest, which is negative where the hole is better screened. Satellites, multiplets and vibrations are left out.", "method": "Plane-wave PAW DFT in VASP 6.6.1, in r²SCAN, HSE06 and PBEsol, all on that one structure, with a cutoff of 450 eV, real-space projectors, Gaussian smearing of 0.05 eV, the Γ point, and the Coulomb kernel cut off across the vacuum. The PAW files are O, Zn, H, Si_GW and Cl_GW. Each energy is the difference of two self-consistent total energies, with and without the hole (ΔSCF). The hole is spherical and has no spin, and the rest of the core is frozen. The runs have no spin. The electron leaves the slab. Our own classical correction turns the thin slab, with a hole in every cell, into a thick solid with one hole. It treats the hole as a charge in a layered dielectric (after Komsa and Pasquarello, Phys. Rev. Lett. 110, 095505, 2013), whose permittivity is the slab's own answer to a field in r²SCAN. With a hole the bands' fillings are held, with few or no empty bands, so VASP's warnings of too few bands and of their order are expected. The energy is minimised until a step gains under 3 meV, or for at most 16 steps (twice, if those still gain over 30), in PBEsol from the ground state's orbitals, and then in each other functional from the last one's. That aims at the state which grows out of the ground state, though where the hole pulls an empty level down, electrons can drift into it. Charges are Bader's, from critic2, and count the hole's own. They're only a rough guide to a shift, since a hole makes its atom's basin swell, and the border between two atoms of one element moves easily. So a species' gain of Bader electrons overstates what the hole draws from the slab, most of all where its atom is bonded to the surface. A bond here is a distance within about 0.4 Å of the sum of two covalent radii. For H that is 0.3 Å, so a line's fragment may be named without an H that bridges to the surface.", "scale": "The calculation gives only differences, so each functional is made to match one measured line of each element, which no shift depends on: Si 2p3/2 at 107.1 eV in SiH4 gas (our estimate from the 107.3 eV that Ozaki et al., 2016 give for Si 2p, which we take for the doublet's centre); Cl 2p3/2 at 207.39 eV in HCl gas (as given by Beach, 1985); O 1s at 539.9 eV in H2O gas (as given by Ozaki et al., 2016); Zn 2p3/2 at 1021.8 eV from the Fermi level in zinc (as given by the X-Ray Data Booklet), with HSE06 made to match r²SCAN on ZnMe2 gas instead. ", "known_errors": "Our lab check was on OH, water and small molecules on oxides, half of them on TiO₂. r²SCAN missed 14 measured shifts between two lines of one element in one sample by 0.30 eV on average, or 11% of their mean size (HSE06 by 0.31 eV and PBEsol by 0.29 eV), and by 1.1 at most, and had the right sign in 14 of the 14 of 0.2 eV or more. It missed 4 distances between lines of unlike elements by 0.34 eV on average, or 0.16% (HSE06 by 0.26 eV and PBEsol by 0.53 eV), and by 0.5 at most. That met our own marks. It had no case like this one, with such a species on this sort of substrate, so these values' errors may be larger. The scale of Zn is set in a metallic crystal, and carries over to other materials less well. On such scales r²SCAN's binding energies of gases were off from measurements by -0.1 to +0.1 eV for Sn, -1.2 to -0.3 eV for Ti, -1.1 to -0.3 eV for Cr, +0.3 to +0.4 eV for Fe and +0.2 to +0.9 eV for Co (at most 0.3%), and no other element was tested. A distance between such a line and another element's has that error too, and shifts between like compounds should be surer. On the molecules by which we chose the PAW files, r²SCAN's shifts differed on average from those of all-electron PySCF, whose whole core relaxes, by 0.18 eV for Si (7%; 6 molecules; 0.11 eV in the final-state part alone), 0.09 eV for Cl (3%; 7 molecules; 0.03 eV in the final-state part alone), 0.03 eV for O (2%; 8 molecules; 0.05 eV in the final-state part alone) and 0.14 eV for Zn (6%; 3 molecules; 0.29 eV in the final-state part alone). In tests on a few insulators and semiconductors, a line moved by 0.03 eV on average and 0.16 at most with the holes twice as far apart, at the same coverage (21 holes, in PBEsol); by 0.03 eV on average and 0.10 at most with a thicker slab (9 holes, in PBEsol); by 0.01 eV on average and 0.08 at most with a finer k-mesh (15 holes, in PBEsol); by 0.03 eV on average and 0.13 at most with a cutoff of 600 eV and exact projectors (9 holes, in r²SCAN). Between our thin slabs of one compound, the distance of the substrate's own lines from each other varies by up to about 0.4 eV (0.7 in SrTiO₃). No shift of a surface species from a free molecule was checked against measurements, and such a one also has the error of the face's vacuum level. The lines are for this coverage, and include the field of the species in the other cells. In three PBEsol tests outside metals, a quarter of the coverage moved a line by 0.14 to 0.37 eV, or 14 to 27% of the species' change to the vacuum level. A line also depends on its structure: bonds 0.02 Å shorter moved one molecule's Hf 4f by 0.22 eV.", "substrate": {"about": "Its own lines are of a hole on one atom near the clean slab's middle, which is only 6 Å under its outermost atoms, moved by their initial-state shifts to the mean of that element's atoms there.", "binding_energy_eV": {"Zn 2p3/2": {"r²SCAN": 1025.69, "HSE06": 1025.85, "PBEsol": 1025.55}, "O 1s": {"r²SCAN": 534.95, "HSE06": 534.95, "PBEsol": 535.05}}, "electronic_permittivity_in_the_slab's_middle_in_r²SCAN": 4.3, "change_of_the_vacuum_level_from_the_clean_face's_in_r²SCAN_eV": 0.48}, "lines": [{"line": "Si 2p3/2", "atom": "Si1", "which_is": "Si in Cl5Si2, bonded to 2 Cl and Si, and to O of the surface", "atoms_like_it_with_itself": 1, "bond_lengths_ang": {"Cl": [2.05, 2.06], "Si": [2.33], "surface O": [1.59]}, "height_over_the_clean_face's_outermost_heavy_atom_ang": 1.6, "binding_energy_eV": {"r²SCAN": 107.03, "HSE06": 107.2, "PBEsol": 106.83}, "shifts": [{"from": "free Si2Cl6's Si bonded to 3 Cl and Si", "eV": {"r²SCAN": -2.15, "HSE06": -2.09, "PBEsol": -2.22}, "initial-state_part_in_r²SCAN_eV": -1.34, "final-state_part_in_r²SCAN_eV": -0.81}], "in_r²SCAN": {"bader_charge_without_and_with_the_hole_e": [2.46, 1.69], "species'_gain_of_bader_electrons_with_the_hole": 0.27, "correction_for_the_hole's_images_already_included_eV": 3.13}}, {"line": "Cl 2p3/2", "atom": "Cl2", "which_is": "Cl in Cl5Si2, bonded to Si", "atoms_like_it_with_itself": 5, "bond_lengths_ang": {"Si": [2.06]}, "height_over_the_clean_face's_outermost_heavy_atom_ang": 2.4, "binding_energy_eV": {"r²SCAN": 204.99, "HSE06": 205.05, "PBEsol": 204.85}, "shifts": [{"from": "free Si2Cl6's Cl bonded to Si", "eV": {"r²SCAN": -1.47, "HSE06": -1.41, "PBEsol": -1.57}, "initial-state_part_in_r²SCAN_eV": -0.56, "final-state_part_in_r²SCAN_eV": -0.91}], "in_r²SCAN": {"bader_charge_without_and_with_the_hole_e": [-0.74, 0.01], "species'_gain_of_bader_electrons_with_the_hole": 0.08, "range_of_the_like_atoms'_initial-state_shifts_from_this_one_eV": [-0.32, 0.08], "correction_for_the_hole's_images_already_included_eV": 3.21}}, {"line": "Si 2p3/2", "atom": "Si3", "which_is": "Si in Cl5Si2, bonded to 3 Cl and Si", "atoms_like_it_with_itself": 1, "bond_lengths_ang": {"Cl": [2.03, 2.06, 2.06], "Si": [2.33]}, "height_over_the_clean_face's_outermost_heavy_atom_ang": 2.6, "binding_energy_eV": {"r²SCAN": 107.7, "HSE06": 107.89, "PBEsol": 107.48}, "shifts": [{"from": "free Si2Cl6's Si bonded to 3 Cl and Si", "eV": {"r²SCAN": -1.48, "HSE06": -1.4, "PBEsol": -1.57}, "initial-state_part_in_r²SCAN_eV": -0.62, "final-state_part_in_r²SCAN_eV": -0.86}], "in_r²SCAN": {"bader_charge_without_and_with_the_hole_e": [1.99, 1.34], "species'_gain_of_bader_electrons_with_the_hole": 0.12, "correction_for_the_hole's_images_already_included_eV": 3.22}}, {"line": "O 1s", "atom": "O4", "which_is": "surface O bonded to Zn, and to Si of the species", "atoms_like_it_with_itself": 1, "bond_lengths_ang": {"Zn": [1.94], "species Si": [1.59]}, "hydrogen_bonds": ["accepted from O, 2.08 Å from the H", "accepted from O, 2.05 Å from the H"], "height_over_the_clean_face's_outermost_heavy_atom_ang": 0.1, "binding_energy_eV": {"r²SCAN": 535.7, "HSE06": 535.71, "PBEsol": 535.72}, "shifts": [{"from": "the substrate's own line", "eV": {"r²SCAN": 0.74, "HSE06": 0.76, "PBEsol": 0.67}, "initial-state_part_in_r²SCAN_eV": -0.01, "final-state_part_in_r²SCAN_eV": 0.75}], "in_r²SCAN": {"bader_charge_without_and_with_the_hole_e": [-1.5, -0.88], "correction_for_the_hole's_images_already_included_eV": 2.99}}], "agreement_of_the_functionals": {"shifts_whose_sign_they_agree_on": 4, "shifts_whose_sign_they_disagree_on": 0, "their_mean_span": "0.13 eV, or 9% of the shifts' mean size"}, "clean_face's_top_atoms'_binding_energies_in_r²SCAN_eV": ["O bonded to H and Zn, 0.0 Å deep: 536.17", "O bonded to 2 H and Zn, 0.0 Å deep: 537.30", "O bonded to H and 3 Zn, 1.6 Å deep: 536.60", "O bonded to 3 Zn, 1.6 Å deep: 534.72", "O bonded to 4 Zn, 2.6 Å deep: 534.95"], "structure": {"about": "In Å, with z along the outward normal. The atoms with lines are numbered, and the rest of the species and the slab's nearest atoms follow.", "cell_ang": [[12.903, 0.0, 0.0], [0.0, 10.392, 0.0], [0.0, 0.0, 28.0]], "atoms": ["Si1 0.00 0.00 0.00", "Cl2 1.43 -3.06 0.78", "Si3 -0.37 -2.09 0.97", "O4 0.41 -0.33 -1.50", "Cl -1.71 -3.20 -0.13", "Cl -0.95 -2.09 2.91", "Cl -1.53 1.35 0.16", "Cl 1.59 0.81 1.04", "Zn 0.14 0.57 -3.19", "H 2.44 -0.51 -1.25", "H 0.16 -2.21 -2.35", "O 0.14 -2.66 -3.21", "O 3.33 -0.57 -1.64", "H -0.08 -5.59 -0.81", "H -3.26 -1.50 -2.02", "O 1.74 -0.02 -4.18", "H 3.35 -1.49 -2.09", "O -1.48 -0.02 -4.10", "O -3.41 -0.60 -1.61", "O -3.37 -5.75 -1.59", "O 0.14 2.56 -3.23", "Zn 1.82 -1.98 -4.16", "O -3.12 -2.66 -3.20", "H 2.11 -5.72 -1.39", "H 0.18 3.10 -2.39", "Zn 3.36 0.66 -3.24"]}, "run_times": ["the ground state of a slab in VASP, in PBEsol and then r²SCAN and then HSE06, with its answer to a field (182 atoms): 5,910 s on 16 vCPUs (Intel Xeon).", "a core hole of a slab in VASP, in PBEsol and then r²SCAN and then HSE06, 4 runs (182 atoms): 3,217 to 3,490 s each on 16 vCPUs (AMD EPYC, Intel Xeon)."]}